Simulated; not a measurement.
{"formula": "SrCu2BSe4", "space_group": "I-42m", "property": "Bader charges", "method": {"name": "r²SCAN, with Bader's analysis of the density", "program": "our DFT code", "known_error": "In our tests on over 100 crystals, our DFT code's and VASP's mean charges of an element differed by 0.01 e in the median, and by about 0.3 e at most, in perchlorates, where our DFT code's match a calculation with all the electrons."}, "notes": ["A Bader charge is not an oxidation state: in a salt it's usually smaller, and in an alloy it also counts how the atoms share the space.", "Our own script averages the atoms' charges, and gives any maximum of the density on a bond between two like atoms of a non-metal or metalloid to those atoms.", "Electrons between the atoms, as in an electride, count as an atom's unless the density has a maximum there."], "structure": {"cell": {"a": 6.426, "c": 7.892}, "sites": [["Sr", "2a", 0, 0, 0], ["Cu", "4d", 0, 0.5, 0.25], ["B", "2b", 0, 0, 0.5], ["Se", "8i", 0.1864, 0.1864, 0.3518]], "relaxed_in": "r²SCAN", "starting_structure": "a calculated one from the Alexandria database"}, "values": {"mean_charges_e": {"Sr": 1.51, "Cu": 0.46, "B": 0.88, "Se": -0.83}, "mean_basin_volumes_Å3": {"Sr": 18.2, "Cu": 15.3, "B": 6.4, "Se": 26.9}}, "ground_state": {"method": "r²SCAN", "program": "our DFT code", "energy_above_hull_meV_per_atom": 43, "magnetic_order": "none"}, "run_times": {"this_property": ["Our DFT code, r²SCAN single point with Bader charges (8 atoms, 8×8×8 k-mesh): 29 s on 4 vCPUs (AMD EPYC)."]}}